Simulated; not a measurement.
{"formula": "Li4OCl2", "space_group": "I4/mmm", "property": "refractive index and optical absorption", "method": {"name": "r²SCAN by independent particles, moved to HSE06's gap, without excitons, local fields, phonons or spin–orbit coupling", "program": "dft", "known_error": "In our tests on 54 crystals with direct gaps over 1.2 eV, it missed the refractive index measured below the gap by 3% on average, while Abbe numbers were about a quarter too high, and absorption near the edge was often only half the measured."}, "notes": ["The onsets share the error of HSE06's gap. In our tests on 19 crystals other than halides to which it gave over 6 eV, HSE06 missed the measured gap, mostly an edge of absorption, by 0.65 eV on average, and was usually too narrow.", "The remaining notes are on the crystal's structure and ground state.", "The gap in r²SCAN is typically 20 to 30% too narrow, by our tests."], "structure": {"cell": {"a": 3.806, "c": 12.747}, "sites": [["Li", "4c", 0, 0.5, 0], ["Li", "4e", 0, 0, 0.1486], ["O", "2a", 0, 0, 0], ["Cl", "4e", 0, 0, 0.3468]], "relaxed_in": "r²SCAN", "starting_structure": "a calculated one, made by putting other elements into a structure from the Materials Project or the Crystallography Open Database and relaxing it with the learned potential PET-OMat"}, "values": {"refractive_index_at_long_wavelengths": 1.69, "electronic_permittivity": 2.87, "refractive_index_at_589_nm": 1.71, "birefringence_at_long_wavelengths": 0.0, "birefringence_at_589_nm": 0.001, "abbe_number": 49, "onset_of_direct_absorption_at_1_per_μm_eV": 7.12, "onset_above_band_gap_eV": 0.42, "onset_of_direct_absorption_at_10_per_μm_eV": 7.22, "direct_absorption_at_589_nm_per_μm": 0, "efficiency_of_an_ideal_solar_cell_0.5_μm_thick_by_direct_absorption_percent": 0.0}, "ground_state": {"method": "r²SCAN", "program": "dft", "energy_above_hull_meV_per_atom": 14, "magnetic_order": "none"}, "notes_on_the_results": {"notes": ["Every transition is moved up by 0.77 eV, which makes the least direct gap 7.11 eV, as in HSE06. The band gap in HSE06 is 6.69 eV, and without phonons nothing is absorbed between the two.", "The transition across r²SCAN's least direct gap, at Γ, is allowed: its Kane energy 2|p|²/m is 6.91 eV, as a mean over polarisations (7.3 across c and 6.2 along c). That is summed over the 3 transitions within about 0.03 eV of the lowest.", "The polarisations' onsets lie close together: their spread, from where one reaches 1 per μm to where all do, is 0.01 eV.", "Up to 14 eV, the mean ε₂, smoothed by 0.1 eV, has peaks of 2.4 at 8.1 eV, 4.4 at 9.2 eV, 5.8 at 10.1 eV and 5.5 at 12.3 eV."]}, "run_times": {"this_property": ["HSE06 single point with band energies (7 atoms, 75 k-points, bands at 4 k-points): 8 s on 16 vCPUs (AMD EPYC).", "r²SCAN single point with independent-particle optics (7 atoms, 243 k-points, 39 bands, k·p interpolation between the k-points): 18 s on 4 vCPUs (Intel Xeon).", "r²SCAN single point with independent-particle optics (7 atoms, 243 k-points, 1 k-point for the optics, 15 empty bands): 6 s on 4 vCPUs (Intel Xeon).", "Together these used 3.7 vCPU-minutes."]}}